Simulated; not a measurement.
{"formula": "CsIn5S8", "space_group": "C2/m", "property": "orbital make-up of the electronic states", "method": {"name": "r²SCAN, with Löwdin's projections of the states", "program": "our DFT code", "known_error": "In our tests on 61 crystals, our DFT code and VASP agreed within 0.05 eV on a centre and 1 point on a share nine times in ten, but another choice of orbitals often changes a share by 10 to 60% of itself, and typically moves a centre by 0.1 eV, or by 0.3 for an early metal's d and 0.7 for a metal's p."}, "notes": ["Our DFT code projects the states on free atoms' orbitals, made orthogonal by Löwdin's method, and our own script averages over energy, so counts and shares are approximate.", "A shell's centre is the mean energy of the middle 80% of its filled states, over all its element's atoms, and its marks are the means around their 10% and 90% points. Its count includes its share of the bonds, so a formally empty shell has one too.", "Energies are from the valence-band top, and states are counted down to −17 eV. A shell may have gaps between its marks, so its centre is a mean and needn't be a level. Weight in a distant band can pull a mark far out, and the centre too.", "The shares of the highest filled and the lowest empty state are means over any states that are degenerate with them. Those within 0.3 eV can differ, since a flatter band nearby can outweigh that state.", "The rest of the states lies in shells that aren't named, such as most elements' outer s, or in no orbital, as between the atoms. Most metals' empty p shells aren't projected on, so their neighbours' counts and shares take in part of that weight.", "The empty d shell of Cs isn't projected on, so the other atoms' shares take in part of that weight.", "These states are calculated without spin–orbit coupling, which would split Cs 5p and In 5p.", "The remaining notes are on the crystal's structure and ground state.", "The gap in r²SCAN is typically 20 to 30% too narrow, by our tests."], "values": {"filled_shells": {"Cs 5p": {"electrons_per_atom": 6.0, "centre_eV": -7.54, "lower_mark_eV": -8.0, "upper_mark_eV": -7.2}, "In 5s": {"electrons_per_atom": 0.9, "centre_eV": -5.5, "lower_mark_eV": -12.2, "upper_mark_eV": -3.1}, "In 5p": {"electrons_per_atom": 1.5, "centre_eV": null, "lower_mark_eV": null, "upper_mark_eV": -1.3}, "S 3p": {"electrons_per_atom": 4.7, "centre_eV": -1.81, "lower_mark_eV": -4.6, "upper_mark_eV": -0.3}}, "shares_within_0.3_eV_of_the_valence_band_top_percent": {"S 3p": 96, "In 5p": 1, "the rest": 2}, "shares_within_0.3_eV_of_the_conduction_band_bottom_percent": {"In 5s": 46, "S 3p": 27, "In 5p": 12, "the rest": 16}, "shares_of_the_highest_filled_state_percent": {"S 3p": 97, "the rest": 2}, "shares_of_the_lowest_empty_state_percent": {"In 5s": 47, "S 3p": 15, "In 5p": 7, "the rest": 31}}, "structure": {"cell": {"a": 19.189, "b": 3.889, "c": 9.392, "beta": 102.54}, "sites": [["Cs", "2a", 0, 0, 0], ["In", "2d", 0, 0.5, 0.5], ["In", "4i", 0.151, 0, 0.4343], ["In", "4i", 0.2097, 0, 0.84], ["S", "4i", 0.0819, 0, 0.6376], ["S", "4i", 0.2642, 0, 0.3472], ["S", "4i", 0.3331, 0, 0.0174], ["S", "4i", 0.4215, 0, 0.6942]], "relaxed_in": "r²SCAN", "starting_structure": "a calculated one from the Materials Project"}, "ground_state": {"method": "r²SCAN", "program": "our DFT code", "energy_above_hull_meV_per_atom": 1, "magnetic_order": "none"}, "notes_on_the_results": {"notes": ["Part of In 5p lies far down, among the s bands, which pull its lower mark down to −12.4 eV, and can pull its centre too, which comes out at −5.57 eV, so neither is given as a value.", "The highest energy at which Cs 5p holds most of the states is −7.02 eV, and the next band begins 1.40 eV above that."]}, "run_times": {"this_property": ["Our DFT code, r²SCAN single point with density of states (14 atoms, 147 k-points, 1,350-point k-mesh for the density of states): 73 s on 16 vCPUs (AMD EPYC)."]}}